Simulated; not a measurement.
{"material": "IrIn3", "space_group": "P4_2/mnm (136)", "method": "Plane-wave PAW DFT in our DFT code, on a perfect, fully ordered crystal, which may really be disordered, or stable only at another pressure or temperature. The main method, r²SCAN, relaxed it at 0 K within its space group, and searched its primitive cell for a lower electronic or magnetic state. Its Fermi surface is in r²SCAN, PBEsol, LAK (the meta-GGA of Lebeda, Aschebrock and Kümmel), HSE06 and r²SCAN with spin–orbit coupling, all from that structure and any moments, with no further search. Spin–orbit coupling is left out unless it's named. The interpolated bands were cut into sheets at a row of energies, for a thermal mean at 295 K, and Chambers's formula was summed over the electrons' semiclassical orbits on them, without magnetic breakdown. Except in any section on phonons, the scattering isn't calculated. Every state is assumed to have either the same mean free path λ or the same relaxation time, whose size then cancels from the weak-field Hall coefficient.", "definitions": "The Hall tensor R is that of E = (R B) × J, and is negative for electrons. Its mean is a third of its trace. The Hall density is 1/|eR|, from that mean, and counts the carriers only for a single round pocket. ρλ is the resistivity times an equal path, and its mean is that of the mean conductivity. The Hall mobility is the size of the mean R over the mean resistivity, so in an anisotropic metal it mixes directions. It's left out where the anisotropy is extreme, or puts it above the mobility for every choice of axes. The ballistic conductance is per area of the named plane. x lies along a, y in the plane of a and b, and z at right angles to both.", "tests": "Our tests, as shares of a Hall tensor's largest component (or of 0.5e-10 m³/C, if that is more), for assumed scattering: in the main method, finer meshes and sheets moved about 4,000 metals' tensors at 0 K by a median 0.3%, about one in 100 by over 10%, and the worst by 56%. Our own sum over the triangles stands in for the orbits where the usual sheets failed, where ρλ differs over tenfold between directions, or where the tensors at 0 and 295 K lie very far apart. In PBEsol, VASP with BoltzTraP2 repeated 131 cells of up to 8 atoms within a median 2.5% for equal paths and 5% for equal times, though a tenth were over about 20% off, and the worst 73%. The finer settings moved the mean transverse magnetoresistance at 100 T nm by a median 0.3% of itself and up to 20%, where it's over 0.001%. HSE06's k-mesh is twice as coarse as the others', and neither it nor the phonons' meshes were tested.", "lab_check": "Our Hall coefficients missed their lab check, which was fixed beforehand for equal paths. In 15 nonmagnetic compounds at room temperature, two of them silicides and none an aluminide, the main method's differed from the measured ones by a median 59%, with one sign wrong, and 5 of 14 elements' signs were wrong too. For equal times the compounds' differed by 57%, with no sign wrong. With the phonons' own scattering they differed by 39%, with no sign wrong, in the 14 that gave a value. Most of the measurements are of films or were read off figures, and three doubtful ones were left out. Other studies of three of our worst misses, which we looked for only afterwards, differ from those used by up to tenfold and lie nearer to ours, so these figures may overstate our errors up to twofold.", "series": ["The In–Ir system: Hall coefficients", "Crystals in P4_2/mnm with 4+8 In and 4 X in the primitive cell: Hall coefficients"], "doubts": ["Some of these results are doubtful; see the notes after them."], "with_the_phonons'_scattering": "Its phonons weren't calculated, so its stability is unchecked too.", "Hall_coefficient_at_295_K_for_assumed_scattering_1e-10_m3_C": {"r²SCAN": {"equal_mean_free_paths": {"field along a": 13.3, "field along c": -20.4, "mean": 2.04}, "equal_relaxation_times": {"field along a": -1.03, "field along c": -23.1, "mean": -8.39}}, "PBEsol": {"equal_mean_free_paths": {"field along a": 13.4, "field along c": -20.1, "mean": 2.21}, "equal_relaxation_times": {"field along a": -0.315, "field along c": -22.8, "mean": -7.8}}, "LAK": {"equal_mean_free_paths": {"field along a": 14.7, "field along c": -20.5, "mean": 3.0}, "equal_relaxation_times": {"field along a": -2.05, "field along c": -24.6, "mean": -9.56}}, "HSE06": {"equal_mean_free_paths": {"field along a": 15.0, "field along c": -20.4, "mean": 3.23}, "equal_relaxation_times": {"field along a": 3.04, "field along c": -21.0, "mean": -4.98}}, "r²SCAN with spin–orbit coupling": {"equal_mean_free_paths": {"field along a": 11.5, "field along c": -20.9, "mean": 0.705}, "equal_relaxation_times": {"field along a": -1.31, "field along c": -27.9, "mean": -10.2}}}, "its_mean_for_equal_paths": {"sign": "All 5 methods with a value have it positive, though they share that assumption.", "range_across_methods_1e-10_m3_C": 2.52, "as_percent_of_their_mean_size": 110.0, "equal_times_give_the_opposite_sign_in": ["r²SCAN", "PBEsol", "LAK", "HSE06", "r²SCAN with spin–orbit coupling"]}, "by_band_in_r²SCAN_for_equal_paths": {"about": "The bands near the Fermi level, upwards in energy, but for those with next to no part. Two that a screw axis sticks together on a face of the zone count as one.", "bands": [{"percent_of_the_conductivity": 54.8, "part_of_the_mean_Hall_coefficient_1e-10_m3_C": 24.0}, {"percent_of_the_conductivity": 41.8, "part_of_the_mean_Hall_coefficient_1e-10_m3_C": -18.8}, {"percent_of_the_conductivity": 3.4, "part_of_the_mean_Hall_coefficient_1e-10_m3_C": -3.12}]}, "magnetoresistance": {"about": "The rise of the resistivity in a field, in % and to no finer than 0.001, for equal paths. It depends only on the field times the path. A mean is over fields and currents along x, y and z. These values have no lab check.", "transverse_mean": {"r²SCAN": {"100 T nm": 3.1, "1000 T nm": 100.0}, "PBEsol": {"100 T nm": 2.9, "1000 T nm": 100.0}, "LAK": {"100 T nm": 3.2, "1000 T nm": 110.0}, "HSE06": {"100 T nm": 3.1, "1000 T nm": 100.0}, "r²SCAN with spin–orbit coupling": {"100 T nm": 3.0, "1000 T nm": 100.0}}, "longitudinal_mean": {"r²SCAN": {"100 T nm": 2.1, "1000 T nm": 43.0}, "PBEsol": {"100 T nm": 2.0, "1000 T nm": 42.0}, "LAK": {"100 T nm": 2.2, "1000 T nm": 44.0}, "HSE06": {"100 T nm": 2.3, "1000 T nm": 48.0}, "r²SCAN with spin–orbit coupling": {"100 T nm": 1.9, "1000 T nm": 35.0}}, "in_r²SCAN_at_100_T_nm": {"field along x": {"current along x": 2.7, "current along y": 3.7, "current along z": 3.1}, "field along y": {"current along x": 3.7, "current along y": 2.7, "current along z": 3.1}, "field along z": {"current along x": 2.5, "current along y": 2.5, "current along z": 0.96}}}, "Fermi_surface": {"r²SCAN": {"rho_lambda_1e-16_ohm_m2": {"along a": 55.6, "along c": 42.3, "mean": 50.3}, "mean_speed_1e5_m_s": 4.68, "ballistic_conductance_1e15_S_m2": {"(001)": 0.169, "(100)": 0.143, "(110)": 0.139, "(101)": 0.15, "(111)": 0.149}}, "PBEsol": {"rho_lambda_1e-16_ohm_m2": {"along a": 55.9, "along c": 41.8, "mean": 50.3}, "mean_speed_1e5_m_s": 4.38, "ballistic_conductance_1e15_S_m2": {"(001)": 0.17, "(100)": 0.142, "(110)": 0.139, "(101)": 0.15, "(111)": 0.149}}, "LAK": {"rho_lambda_1e-16_ohm_m2": {"along a": 57.3, "along c": 44.3, "mean": 52.2}, "mean_speed_1e5_m_s": 4.69, "ballistic_conductance_1e15_S_m2": {"(001)": 0.162, "(100)": 0.139, "(110)": 0.134, "(101)": 0.144, "(111)": 0.143}}, "HSE06": {"rho_lambda_1e-16_ohm_m2": {"along a": 54.0, "along c": 44.4, "mean": 50.4}, "mean_speed_1e5_m_s": 5.68, "ballistic_conductance_1e15_S_m2": {"(001)": 0.164, "(100)": 0.146, "(110)": 0.14, "(101)": 0.149, "(111)": 0.149}}, "r²SCAN with spin–orbit coupling": {"rho_lambda_1e-16_ohm_m2": {"along a": 60.2, "along c": 43.2, "mean": 53.2}, "mean_speed_1e5_m_s": 4.17, "ballistic_conductance_1e15_S_m2": {"(001)": 0.162, "(100)": 0.133, "(110)": 0.129, "(101)": 0.143, "(111)": 0.142}}}, "at_0_K": {"Hall_coefficient_1e-10_m3_C": {"r²SCAN": {"equal_mean_free_paths": {"field along a": 14.2, "field along c": -20.7, "mean": 2.58}, "equal_relaxation_times": {"field along a": 1.09, "field along c": -22.8, "mean": -6.87}}, "PBEsol": {"equal_mean_free_paths": {"field along a": 14.2, "field along c": -20.7, "mean": 2.57}, "equal_relaxation_times": {"field along a": 1.65, "field along c": -22.6, "mean": -6.45}}, "LAK": {"equal_mean_free_paths": {"field along a": 17.0, "field along c": -20.5, "mean": 4.5}, "equal_relaxation_times": {"field along a": 0.871, "field along c": -23.9, "mean": -7.38}}, "HSE06": {"equal_mean_free_paths": {"field along a": 15.5, "field along c": -20.7, "mean": 3.44}, "equal_relaxation_times": {"field along a": 4.54, "field along c": -20.8, "mean": -3.91}}, "r²SCAN with spin–orbit coupling": {"equal_mean_free_paths": {"field along a": 13.4, "field along c": -21.7, "mean": 1.68}, "equal_relaxation_times": {"field along a": 1.02, "field along c": -27.6, "mean": -8.52}}}, "largest_change_of_a_component_with_finer_meshes_and_sheets_in_r²SCAN": {"equal_mean_free_paths": {"1e-10_m3_C": 0.02, "percent_of_the_largest_component": 0.1}, "equal_relaxation_times": {"1e-10_m3_C": 0.044, "percent_of_the_largest_component": 0.2}}}, "copper_calculated_likewise": {"Hall_coefficient_at_295_K_1e-10_m3_C": {"with_the_phonons'_scattering": {"r²SCAN": -0.399, "PBEsol": -0.389, "RPBE": -0.477}, "equal_mean_free_paths": {"r²SCAN": -0.357, "PBEsol": -0.358, "LAK": -0.35, "HSE06": -0.375}, "equal_relaxation_times": {"r²SCAN": -0.452, "PBEsol": -0.453, "LAK": -0.444, "HSE06": -0.472}}, "transverse_magnetoresistance_at_100_T_nm_percent": {"r²SCAN": 0.027, "PBEsol": 0.027, "LAK": 0.027, "HSE06": 0.028}}, "structure_in_r²SCAN": {"conventional_cell": {"lengths_A": [7.0389, 7.0389, 7.2624], "angles_deg": [90.0, 90.0, 90.0]}, "primitive_vectors_A": [[7.0389, 0.0, 0.0], [0.0, 7.0389, 0.0], [0.0, 0.0, 7.2624]], "fractional_sites": [["Ir", 0.1578, 0.1578, 0.0], ["Ir", 0.8422, 0.8422, 0.0], ["Ir", 0.3422, 0.6578, 0.5], ["Ir", 0.6578, 0.3422, 0.5], ["In", 0.0, 0.5, 0.0], ["In", 0.0, 0.5, 0.5], ["In", 0.5, 0.0, 0.5], ["In", 0.5, 0.0, 0.0], ["In", 0.3497, 0.3497, 0.2576], ["In", 0.6503, 0.6503, 0.2576], ["In", 0.1503, 0.8497, 0.7576], ["In", 0.8497, 0.1503, 0.7576], ["In", 0.1503, 0.8497, 0.2424], ["In", 0.8497, 0.1503, 0.2424], ["In", 0.3497, 0.3497, 0.7424], ["In", 0.6503, 0.6503, 0.7424]]}, "notes_on_the_results": {"doubts": ["The mean Hall coefficient's sign depends on the scattering: r²SCAN's for equal paths is the opposite of that for equal times, and so may be wrong.", "In r²SCAN its bands' parts of the mean Hall coefficient for equal paths nearly cancel, so unequal scattering could change even its sign."]}, "run_times": ["r²SCAN relaxation of the crystal, with a search for lower electronic states, in our DFT code (16 atoms): 1,138 s on 16 vCPUs (Intel Xeon).", "r²SCAN Fermi sheets at 295 K, with their orbits in a magnetic field, in our DFT code (16 atoms): 128 s on 16 vCPUs (Intel Xeon).", "r²SCAN Fermi sheets at 0 K, with their orbits in a magnetic field, in our DFT code, 2 runs (16 atoms): 57 to 900 s each on 16 vCPUs (AMD EPYC, Intel Xeon).", "PBEsol Fermi sheets at 295 K, with their orbits in a magnetic field, in our DFT code (16 atoms): 184 s on 16 vCPUs (Intel Xeon).", "PBEsol Fermi sheets at 0 K, with their orbits in a magnetic field, in our DFT code (16 atoms): 57 s on 16 vCPUs (Intel Xeon).", "LAK Fermi sheets at 295 K, with their orbits in a magnetic field, in our DFT code (16 atoms): 142 s on 16 vCPUs (Intel Xeon).", "LAK Fermi sheets at 0 K, with their orbits in a magnetic field, in our DFT code (16 atoms): 32 s on 16 vCPUs (AMD EPYC).", "HSE06 Fermi sheets at 295 K, with their orbits in a magnetic field, in our DFT code (16 atoms): 369 s on 16 vCPUs (Intel Xeon).", "HSE06 Fermi sheets at 0 K, with their orbits in a magnetic field, in our DFT code (16 atoms): 314 s on 16 vCPUs (Intel Xeon).", "r²SCAN with spin–orbit coupling Fermi sheets at 295 K, with their orbits in a magnetic field, in our DFT code (16 atoms): 498 s on 16 vCPUs (Intel Xeon).", "r²SCAN with spin–orbit coupling Fermi sheets at 0 K, with their orbits in a magnetic field, in our DFT code (16 atoms): 224 s on 16 vCPUs (Intel Xeon)."]}